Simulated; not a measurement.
{"formula": "Zr2VGa2", "space_group": "P4/mbm", "property": "orbital make-up of the electronic states", "method": {"name": "r²SCAN, with Löwdin's projections of the states", "program": "our DFT code", "known_error": "In our tests on 61 crystals, our DFT code and VASP agreed within 0.05 eV on a centre and 1 point on a share nine times in ten, but another choice of orbitals often changes a share by 10 to 60% of itself, and typically moves a centre by 0.1 eV, or by 0.3 for an early metal's d and 0.7 for a metal's p."}, "notes": ["Our DFT code projects the states on free atoms' orbitals, made orthogonal by Löwdin's method, and our own script averages over energy, so counts and shares are approximate.", "A shell's centre is the mean energy of the middle 80% of its filled states, over all its element's atoms, and its marks are the means around their 10% and 90% points. Its count includes its share of the bonds, so a formally empty shell has one too.", "Energies are from the Fermi level, and states are counted down to −17 eV. A shell may have gaps between its marks, so its centre is a mean and needn't be a level. Weight in a distant band can pull a mark far out, and the centre too.", "Densities of states are of both spins, and are converged to about 5%, except beside narrow peaks and in dips. Those at the Fermi level are averaged over about 0.1 eV, so beside a steep edge they take in its tail.", "The rest of the states lies in shells that aren't named, such as most elements' outer s, or in no orbital, as between the atoms. Most metals' empty p shells aren't projected on, so their neighbours' counts and shares take in part of that weight.", "The remaining notes are on the crystal's structure and ground state.", "r²SCAN can give a metal moments that are too large, or that the real one lacks, and can choose the wrong order."], "values": {"filled_shells": {"Zr 4d": {"electrons_per_atom": 3.1, "centre_eV": -1.91, "lower_mark_eV": -5.3, "upper_mark_eV": -0.6}, "V 3d": {"electrons_per_atom": 3.7, "centre_eV": -1.57, "lower_mark_eV": -2.9, "upper_mark_eV": -0.7}, "Ga 4s": {"electrons_per_atom": 1.1, "centre_eV": -6.87, "lower_mark_eV": -8.6, "upper_mark_eV": -4.0}, "Ga 4p": {"electrons_per_atom": 2.5, "centre_eV": -2.44, "lower_mark_eV": -5.7, "upper_mark_eV": -1.0}}, "states_at_the_fermi_level_per_eV_per_atom": 0.27, "mean_states_per_eV_per_atom_in_ranges_from_the_fermi_level": {"−1.5 to 0 eV": 0.81, "−0.3 to 0 eV": 0.28, "0 to 0.3 eV": 0.41, "0 to 1.5 eV": 0.79}, "shares_at_the_fermi_level_percent": {"Zr 4d": 57, "V 3d": 24, "Ga 4p": 15, "the rest": 4}, "states_at_the_fermi_level_per_eV_per_atom_of_its_element": {"Zr 4d": 0.39, "V 3d": 0.33, "Ga 4s": 0.003, "Ga 4p": 0.1}}, "structure": {"cell": {"a": 6.971, "c": 3.801}, "sites": [["Zr", "4g", 0.1759, 0.6759, 0], ["V", "2b", 0, 0, 0.5], ["Ga", "4h", 0.3737, 0.8737, 0.5]], "relaxed_in": "r²SCAN", "starting_structure": "a calculated one from the Alexandria database"}, "ground_state": {"method": "r²SCAN", "program": "our DFT code", "energy_above_hull_meV_per_atom": 0, "magnetic_order": "antiferromagnetic"}, "notes_on_the_results": {"notes": ["Within 1.5 eV of the Fermi level the density of states, per eV and atom and averaged over about 0.1 eV, is highest (1.58) at the lower end of that range. Within 1.5 eV of the Fermi level it is lowest (0.25) at −0.05 eV."]}, "run_times": {"this_property": ["Our DFT code, r²SCAN single point with density of states (20 atoms, 5×5×5 k-mesh, 900-point k-mesh for the density of states, spin-polarised): 33 s on 16 vCPUs (AMD EPYC)."]}}